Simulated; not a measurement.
{"formula": "Na2Ti3O7", "space_group": "P2_1/m", "property": "relaxed structure and ground state", "method": {"name": "r²SCAN+rVV10", "program": "dft", "in_general": "The crystal is relaxed with density functional theory in a plane-wave PAW code, using r²SCAN+rVV10, with spin. That is r²SCAN, a meta-GGA functional, with the nonlocal rVV10 term for dispersion forces. DFT starts from a learned potential's guess (PET-MAD or PET-OMat) where that lies near the starting structure, and from the starting structure too where the guess goes far. A few collinear magnetic orders are tried wherever a moment survives, and the relaxation keeps the starting symmetry unless such an order lowers it. All this is at 0 K, for perfectly ordered crystals, without zero-point energy, spin–orbit coupling or a Hubbard U."}, "structure": {"cell": {"a": 8.51, "b": 3.778, "c": 9.102, "beta": 101.77}, "sites": [["Na", "2e", -0.0019, 0.25, 0.1587], ["Na", "2e", 0.182, 0.25, 0.584], ["Ti", "2e", 0.5306, 0.25, 0.2804], ["Ti", "2e", 0.6479, 0.25, 0.9856], ["Ti", "2e", 0.751, 0.25, 0.6772], ["O", "2e", 0.3018, 0.25, 0.3162], ["O", "2e", 0.4145, 0.25, 0.0432], ["O", "2e", 0.5156, 0.25, 0.7538], ["O", "2e", 0.6486, 0.25, 0.4638], ["O", "2e", 0.7198, 0.25, 0.1889], ["O", "2e", 0.8274, 0.25, 0.9096], ["O", "2e", 0.9463, 0.25, 0.6527]], "relaxed_in": "r²SCAN+rVV10", "starting_structure": "a measured one from the Crystallography Open Database", "before_relaxation": {"space_group": "P2_1/m", "cell": {"a": 8.571, "b": 3.804, "c": 9.135, "beta": 101.57}, "sites": [["Na", "2e", 0.008, 0.25, 0.154], ["Na", "2e", 0.182, 0.25, 0.595], ["Ti", "2e", 0.5278, 0.25, 0.2806], ["Ti", "2e", 0.642, 0.25, 0.9811], ["Ti", "2e", 0.7467, 0.25, 0.673], ["O", "2e", 0.291, 0.25, 0.313], ["O", "2e", 0.405, 0.25, 0.031], ["O", "2e", 0.497, 0.25, 0.745], ["O", "2e", 0.64, 0.25, 0.473], ["O", "2e", 0.721, 0.25, 0.195], ["O", "2e", 0.814, 0.25, 0.885], ["O", "2e", 0.938, 0.25, 0.645]]}}, "values": {"volume_Å3_per_atom": 11.94, "density_g_per_cm3": 3.5, "formation_energy_eV_per_atom": -3.058, "cohesive_energy_eV_per_atom": 6.14, "band_gap_eV": 3.59, "least_direct_gap_eV": 3.6, "magnetic_order": "none"}, "measured": ["Measured at an unlisted temperature: a = 8.571 Å, b = 3.804 Å, c = 9.135 Å and β = 101.57° (Andersson and Wadsley, Acta Crystallographica 14, 1245, 1961; COD 2310331). The relaxed volume is 1.8% smaller. In the measured cell, the relaxed fractional coordinates put every atom within 0.24 Å of its measured place."], "notes_on_the_results": {"notes": ["Relaxed Na₂Ti₃O₇: space group P2_1/m, 24 atoms in the primitive cell, 11.94 Å³ per atom, 3.50 g/cm³", "Neighbours: Na1 has 7 O at 2.43 to 2.69 Å. Na2 has 9 O (3 at 2.22 to 2.47 and 6 at 2.80 to 2.94 Å). Ti1 and Ti2 have 6 O at 1.76 to 2.18 Å [TiO₆ octahedron, uneven bonds, angles 78 to 105°]. Ti3 has 6 O (1 at 1.72 and 5 at 1.95 to 2.25 Å) [TiO₆ octahedron, uneven bonds, angles 76 to 104°]. O1 has 3 Ti (2 at 1.95 and 1 at 2.04 Å) and 2 Na at 2.69 and 2.83 Å. O2 has 4 Ti (2 at 1.97, 1 at 2.16 and 1 at 2.18 Å). O3 has 4 Ti (2 at 1.94, 1 at 2.18 and 1 at 2.25 Å, the nearest two 153° apart). O4 has 2 Ti at 1.76 and 1.96 Å (172° apart) and 2 Na at 2.47 Å. O5 has 2 Ti at 1.83 and 1.96 Å (107° apart) and 3 Na (1 at 2.44 and 2 at 2.80 Å). O6 has 2 Ti at 1.80 and 2.08 Å (106° apart) and 3 Na (1 at 2.43 and 2 at 2.56 Å). O7 has 1 Ti at 1.72 Å and 5 Na (1 at 2.22, 2 at 2.53 and 2 at 2.91 Å). The shortest Na–Ti distance is 3.01 Å, Ti–Ti 3.05 Å and Na–Na 3.46 Å.", "DFT ends in this structure both from the starting structure and from a learned potential's guess.", "Formation energy: −3.058 eV per atom, from bcc Na (space group Im-3m), ω-Ti (space group P6/mmm, lower in r²SCAN+rVV10 than its usual form) and O₂ molecules.", "Cohesive energy: 6.14 eV per atom, from free atoms. The elements' own are Na 1.13, Ti 4.92, O 2.85. The calculated values leave out spin–orbit coupling.", "Magnetism: no moments survive from a start with parallel spins.", "Band gap (r²SCAN+rVV10): 3.59 eV, indirect, from Γ to the zone-boundary point k = (0, 0, 0.5). The least direct gap is 3.60 eV, at Γ. Here k is in the reciprocal axes of the conventional cell."]}, "run_times": {"this_calculation": ["The learned potential PET-MAD, first guess at the structure, which DFT may not use (24 atoms): 17 s on 4 vCPUs (Intel Xeon).", "r²SCAN+rVV10 single point, 3 runs (24 atoms): from 9 s (150 k-points) to 18 s (36 k-points, spin-polarised) on 16 vCPUs (AMD EPYC), summing to 44 s.", "r²SCAN+rVV10 relaxation, 2 runs (24 atoms): 35 s (36 k-points, 6 steps) and 39 s (30 k-points, 9 steps) on 16 vCPUs (AMD EPYC).", "r²SCAN+rVV10 single point with band energies, 2 runs (24 atoms, 36 k-points): 8 s (bands at 36 k-points) and 13 s (bands at 93 k-points) on 16 vCPUs (AMD EPYC).", "Together these used 38 vCPU-minutes."]}}